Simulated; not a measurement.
{"fragment": "RhCl", "formula": "RhCl", "covered_by": "CH*, 8 in the cell, or 7.9 a nm²", "face": "RhAl(110)", "about": "Part of a network of reactions for the thermal atomic layer deposition of RhAl on itself. The slab was cut from the crystal at rev-vdW-DF2's lattice (a = 2.990 Å), and is 6.4 Å thick, with its lowest 50% of atoms held and Al and Rh outermost. In rev-vdW-DF2 it had the lowest surface energy of 8 endings of 5 low-index faces that aren't polar, each in its smallest cell, at chemical potentials midway between those of the film's equilibria with its two neighbouring solids. In rev-vdW-DF2's tests of this slab with Cl, CO and an adatom, a finer k-mesh than the energies' moved an energy of adsorption by up to 0.04 eV (2.3%), a wider cell (where the site was the same) by 0.009 eV (0.5%), and more held layers by 0.06 eV (3.7%), where the percentages are of those energies' mean size.", "method": "Plane-wave PAW DFT in our DFT code. rev-vdW-DF2 made the structures and vibrations, from starts that learned potentials proposed, and r²SCAN+rVV10, optB88-vdW and RPBE are single points on those structures. optB88-vdW is close kin to rev-vdW-DF2, so their agreement shows little. RPBE has no dispersion, so it binds large fragments too weakly, to the slab and to each other. A star marks what is adsorbed. Energies are electronic, with no zero-point energy unless they say so. PET-MAD ran with D3 dispersion. The slab is Al32Rh32, with its lowest 32 atoms held, in a cell of 1.01 nm² by 22.5 Å, with a dipole correction. Its k-mesh is 2×2 shifted for structures and 3×3 for energies, which are extrapolated from a Gaussian smearing of 0.2 eV. Each energy had a search for lower electronic states. rev-vdW-DF2's also tested for a magnet, and the other methods have spin only where it found one. In a bond or a structure the slab's atoms are marked (s) and the layer's (l), and z is from the slab's highest atom under the layer alone. Atoms count as bonded within 1.22 times the sum of their covalent radii plus 0.1 Å, and hollows of different stacking aren't told apart. Wavenumbers are with the slab held still, so by the reduced mass the stretch of a bond to one of its atoms is too low, by up to about half where that atom is much the lighter. The layer is held still too, so the stretch of a heavy atom's bond to one of its light atoms can be several times too low. The layer's copies are spectators, and whatever the equation names is added to them. Every structure has that same count, which stay whole on the slab but are arranged anew, and its energy is taken against the layer alone, as its own search arranged it, which needn't be the lowest way. What is added can squeeze the spectators into the rest of a small cell, which can cost more than on a wide face at this coverage. Only a metal atom that is added, bare or in a complex, may bond to spectators, and not if one of its ligands is their like. Any other bond to one counts as another species, and so as another step. Whether such a layer would form, or last at a process's temperature, isn't tested here.", "the_layer_alone_in_rev-vdW-DF2": {"copies_by_their_bonds": {"C to 1 Al and 2 Rh": 6, "C to 2 Al and 2 Rh": 2}}, "known_errors": ["Against 9 binding energies of H, O and small molecules on Ru, Rh and Ir, derived from measurements, the mean absolute error was 0.33 eV (29% of the mean size) in rev-vdW-DF2, 0.49 (43%) in r²SCAN+rVV10, 0.33 (29%) in optB88-vdW and 0.29 (25%) in RPBE. In rev-vdW-DF2, all of them were too strong. RPBE's error is mostly that of NH₃ and two alkanes, which it binds too weakly or not at all. In rev-vdW-DF2, 7 differences between them of over 0.2 eV (0.61 on average) were 25% off, and 100% had the right sign. So rev-vdW-DF2 missed our pass mark (0.2 eV and 25%, with differences under 50% off and 85% right in sign). Trends between faces are barely tested. No measured case had a halogen, a precursor or a large ligand, or was on Mo or a compound.", "In all 26 whole reactions that were checked against tabulated enthalpies (of metal halides, carbonyls and RuO₄), all four methods put the way from the gaseous precursor to the film too far uphill, by a mean 1.6 to 1.9 eV a molecule (47% to 57% of the mean size). Their spread doesn't show this error, and how it's shared among the steps is unknown.", "That check is of clean faces. Among spectators only two values were checked, water's binding among O on Ru and CO's barrier to burning among O on Rh (with 0.44 of a layer, against the measured 0.5), and the mean absolute error was 0.18 eV (20% of the mean size) in rev-vdW-DF2, 0.33 (37%) in r²SCAN+rVV10, 0.18 (21%) in optB88-vdW and 0.27 (30%) in RPBE. These are too few for a pass.", "A lower arrangement may exist. A fragment that is no step's reactant has seldom had such a start.", "Of 161 random states and tops on covered faces, a search twice as long from another seed found one lower by over 0.1 eV for 29 (18%), by 1.12 eV at most, and only a higher one for 25. It found one for 1 of the 2 that had none.", "In 14 random cases with no spin in the narrower cells, VASP's r²SCAN+rVV10 gave the saddles' heights over their two ends within 0.008 eV of this program's on average (1.0% of their mean size), and 0.04 eV at worst."], "search": "The learned potential PET-MAD relaxed 128 starts, and then 64 changes to the lowest. Some were set aside, as two spectators came within bonding distance (39 starts); one of the slab's atoms left its site (1 start). Another learned potential relaxed the lowest again. DFT relaxed 5 of the proposed structures.", "reaction": "Rh(solid) + HCl(g) → RhCl* + 0.5 H2(g)", "its_energy_eV": {"covered": {"rev-vdW-DF2": -1.19, "r²SCAN+rVV10": -1.32, "optB88-vdW": -1.31, "RPBE": -1.1, "range": "0.22 eV, 18% of their mean size (0.13 eV without RPBE)", "signs": "agree"}, "clean": {"rev-vdW-DF2": -0.15, "r²SCAN+rVV10": -0.25, "optB88-vdW": -0.28, "RPBE": 0.03}}, "rise_from_the_clean_face_eV": {"rev-vdW-DF2": -1.04, "r²SCAN+rVV10": -1.07, "optB88-vdW": -1.03, "RPBE": -1.13, "range": "0.10 eV, 9% of their mean size (0.04 eV without RPBE)", "signs": "agree"}, "in_rev-vdW-DF2": {"bonded": "Rh to 3 Al and 2 Rh; Cl to 1 Al; Rh to a spectator's C", "bonded_on_the_clean_face": "Rh to 2 Al and 2 Rh; Cl to 1 Rh", "bonds_to_the_slab_Å": {"Rh1–Al(s)": [2.38, 2.57, 2.79], "Rh1–Rh(s)": [2.7, 2.85], "Cl2–Al(s)": [2.32]}, "own_bonds_Å": {"Rh1–Cl2": 2.43}, "bader_charge_e": -1.29, "bader_charges_e": {"Rh1": -0.59, "Cl2": -0.7}, "work_function_eV": {"the_layer_alone": 4.37, "with_it": 4.64}, "to_the_nearest_spectators_Å": ["Rh1–C(l) 1.94", "Cl2–H(l) 3.05", "Rh1–C(l) 3.54"], "structure_Å": "Rh1 0.00 0.00 1.40; Cl2 -1.76 -0.84 2.85; Al(s) -2.24 -1.50 0.67; Al(s) 0.60 2.29 0.40; Al(s) -0.83 0.34 -0.80; Rh(s) 1.82 0.24 -0.58; Rh(s) 0.08 -2.07 -0.56; C(l) 1.39 -1.22 0.80; H(l) -4.59 -0.60 1.72; C(l) 3.20 1.30 0.61"}, "notes_on_the_results": {"doubts": ["RhCl*, with the layer, moves an atom of the slab by about 1.48 Å, so it doesn't simply lie on the face as that was cut."]}, "run_times": ["a search for a fragment's layers with the learned potential PET-MAD (96 atoms): 1,842 s on 16 vCPUs (AMD EPYC).", "anneals by molecular dynamics, and relaxations with a learned potential, and not DFT (80 atoms): 97 s on one shared H100.", "relaxations with a learned potential, and not DFT, 2 runs (80 to 82 atoms): 1 to 2 s each on one shared H100.", "rev-vdW-DF2 relaxation of a slab in our DFT code, 10 runs (80 to 82 atoms): 60 to 239 s each on 16 vCPUs (AMD EPYC, Intel Xeon).", "rev-vdW-DF2 single point on a slab in our DFT code, with a search for lower electronic states, 3 runs (80 to 82 atoms): 18 to 251 s each on 16 vCPUs (AMD EPYC, Intel Xeon).", "a search for a fragment's poses with the learned potential PET-MAD (66 atoms): 84 s on 16 vCPUs (AMD EPYC).", "a search for a fragment's poses among spectators with the learned potential PET-MAD (82 atoms): 438 s on 16 vCPUs (Intel Xeon).", "r²SCAN+rVV10 single point on a slab in our DFT code, with a search for lower electronic states, 2 runs (80 to 82 atoms): 108 to 200 s each on 16 vCPUs (AMD EPYC).", "optB88-vdW single point on a slab in our DFT code, with a search for lower electronic states, 2 runs (80 to 82 atoms): 48 to 52 s each on 16 vCPUs (AMD EPYC, Intel Xeon).", "RPBE single point on a slab in our DFT code, with a search for lower electronic states, 2 runs (80 to 82 atoms): 19 to 43 s each on 16 vCPUs (AMD EPYC).", "rev-vdW-DF2 force constants of an adsorbate by finite differences in our DFT code (82 atoms): 171 s on 16 vCPUs (AMD EPYC)."]}